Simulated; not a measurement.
{"formula": "Rb3Tl2I5", "space_group": "C2/m", "property": "point defect", "of": {"defect": "I vacancy", "site": ["I", "2c", 0, 0, 0.5]}, "method": {"name": "r²SCAN+rVV10 supercell at one k-point, searched from several starting structures in PBEsol, corrected for its size, and set against HSE06's band edges", "program": "VASP 6.6.1, with our DFT code for the band edges and the permittivity, and pydefect 0.10.1 for the correction", "known_error": "Seven anion vacancies' levels were 0.6 eV from measured ones on average; formation energies were 0.5 eV off for Schottky and Frenkel pairs, nearly all in halides, and a like calculation of neutral oxygen vacancies was 0.8 eV off."}, "notes": ["Charges from +1 to −1 were calculated, in a supercell of 50 atoms whose images lie 12.4 Å apart. There, at one mean-value k-point, away from Γ, VASP relaxed nine defect structures with PBEsol, and then, with r²SCAN+rVV10, the best at each charge that the defect held. A relaxation stops, often at its first step in the second functional, once it is predicted to gain under 4 meV more in the first or 8 meV in the second, and that gain is counted. One that runs out of steps may have up to 50 meV left. The size correction (after Kumagai and Oba) uses a static permittivity of 6.9 to 8.9 by axis. Of three sites it is on the one that is lowest at a charge of +1, by 0.07 and 0.21 eV in PBEsol. Its other charges were started only there, and on another site its levels may differ.", "In such a compound of Tl, HSE06's gap may be too wide as well as too narrow, and the levels' depths err with it. The edges' error also passes into the formation energies of charged states, and of those with a shallow or localised carrier.", "The remaining notes are on the crystal's structure and ground state.", "Without spin–orbit coupling, the gap in r²SCAN+rVV10 of a halide of Tl or Pb is typically about 10% too narrow.", "With spin–orbit coupling a gap in r²SCAN+rVV10 is usually too narrow, so it needn't be nearer the real one than the gap without."], "structure": {"cell": {"a": 16.777, "b": 5.072, "c": 12.377, "beta": 119.38}, "sites": [["Rb", "2a", 0, 0, 0], ["Rb", "4i", 0.2038, 0, 0.7958], ["Tl", "4i", 0.4021, 0, 0.5961], ["I", "2c", 0, 0, 0.5], ["I", "4i", 0.1962, 0, 0.3111], ["I", "4i", 0.402, 0, 0.1075]], "relaxed_in": "r²SCAN+rVV10", "starting_structure": "a calculated one from the Alexandria database"}, "values": {"host_band_gap_eV": 3.81, "stable_charges": [1, 0, -1], "transition_levels": [{"charges": "+1/0", "above_valence_band_eV": 2.72, "below_conduction_band_eV": 1.08}, {"charges": "0/-1", "above_valence_band_eV": 3.19, "below_conduction_band_eV": 0.61}], "formation_energy_with_fermi_level_at_valence_band_top_eV": {"+1": -1.09, "0": 1.63, "-1": 4.82}, "formation_energy_with_fermi_level_in_mid_gap_eV": 0.81, "growth_for_these_energies": {"favours_the_defect": "most", "chemical_potentials_from_elements_at_0_K_eV": {"I": -1.45}, "in_equilibrium_with": ["the phases into which the crystal would decompose, in its place", "elemental Tl", "solid TlI from the Materials Project"]}, "opposite_growth": {"chemical_potentials_from_elements_at_0_K_eV": {"I": -1.06}, "in_equilibrium_with": ["the phases into which the crystal would decompose, in its place", "I₂ gas at 1000 K and 1 bar"], "adds_to_formation_energy_eV": 0.39}, "unpaired_electrons": {"+1": 0, "0": 1, "-1": 0}, "capture_of_a_carrier": {"charge_before": 0, "captures": "hole", "zero_phonon_line_eV": 2.72, "relaxation_energy_eV": 0.62, "mean_phonon_energy_meV": 7, "huang_rhys_factor": 93.7, "classical_barrier_to_nonradiative_capture_eV": 1.78, "emission_peak_if_radiative_eV": 2.1, "emission_width_at_300_K_eV": 0.42}}, "ground_state": {"method": "r²SCAN+rVV10", "program": "our DFT code", "energy_above_hull_meV_per_atom": 13, "magnetic_order": "none"}, "notes_on_the_results": {"notes": ["Aligned by the mean electrostatic potential, HSE06's valence-band top lies 0.22 eV below r²SCAN+rVV10's, and its conduction-band bottom 0.19 eV above r²SCAN+rVV10's, whose gap is 3.40 eV with the supercell's settings. These values leave out spin–orbit coupling, which narrows the ground state's gap by 0.44 eV. Unless it is said below, a deep level stays put while those edges move, so its depth changes by that edge's shift.", "At a charge of +1, its 4 nearest Tl (at first 3.53 Å away) move about 0.2 Å outwards, and its 2 nearest Rb (at first 3.58 Å away) move about 0.05 Å outwards. At a charge of 0, with one unpaired electron and 82% of the atoms' spin on four Tl and two Rb, its 4 nearest Tl (at first 3.53 Å away) move about 0.25 Å inwards, and its 2 nearest Rb (at first 3.58 Å away) move about 0.25 Å inwards. At a charge of −1, its 4 nearest Tl (at first 3.53 Å away) move about 0.45 Å inwards, and its 2 nearest Rb (at first 3.58 Å away) move about 0.35 Å inwards.", "These energies put the crystal 13 meV per atom above its competing phases of other formulas, which is within the functional's error, so it is taken as level with them, which narrows the chemical potentials' range or fixes them.", "At a charge of 0 the defect can capture a hole from the valence-band top, which frees 2.72 eV. The atoms then move, by 14.3 amu^½ Å in mass-weighted distance, and give 0.62 eV to phonons, so the emission peaks at 2.10 eV. Of that relaxation, 0.23 eV is the correction for the cell's size, mostly for the ions' polarisation beyond it. The motion and its forces are only those within the cell. By the forces that set off that motion, the phonons' mean energy is 7 meV, and so the Huang–Rhys factor is 94. That makes the band 0.15 eV wide at half its height in the cold, and 0.42 eV at 300 K. The two states' parabolas cross 1.8 eV up, which is the classical barrier to capture without light. Any error in HSE06's gap passes into these energies. Stiff modes rule the phonons' mean energy, so the Huang–Rhys factor is a lower bound. The hole is taken from its band's edge, though by this method it first traps itself in this crystal, by 0.43 eV, which would lower the zero-phonon line by as much. In our tests in GaN, this method's emission peaks were 0.15 to 0.9 eV too low.", "I₂ is taken as no richer than at 1000 K and 1 bar, and all else is at 0 K. With the Fermi level less than 1.09 eV above the valence-band top its energy is below zero, so it would form until it had pushed the Fermi level back."]}, "run_times": {"this_property": ["Our DFT code, r²SCAN single point, 2 runs (10 atoms): 10 s (20 k-points) and 22 s (108 k-points) on 4 vCPUs (Intel Xeon).", "Our DFT code, r²SCAN single point with band energies (10 atoms, 20 k-points, bands at 62 k-points): 12 s on 16 vCPUs (Intel Xeon).", "Our DFT code, r²SCAN single point with band energies, 2 runs (10 atoms): 16 s (54 k-points, bands at 4 k-points) and 44 s (20 k-points, bands at 44 k-points) on 4 vCPUs (Intel Xeon).", "Our DFT code, HSE06 single point with band energies (10 atoms, 16 k-points, bands at 4 k-points): 77 s on 16 vCPUs (AMD EPYC).", "Our DFT code, r²SCAN DFPT Γ-point phonons, permittivity and Born charges with their ground state (10 atoms, 20 k-points, further k-points of its own for the field's response): 71 s on 16 vCPUs (Intel Xeon).", "pydefect, finite-size charge corrections, 10 runs: 2 s each on 4 vCPUs, summing to 20 s.", "Its runs, timed or not, include those on the perfect crystal, and any on an element, but not those behind its hull of competing phases."]}}